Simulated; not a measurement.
{"step": "HN(CH3)2* → N(CH3)2* + H*", "face": "NiSi(111)", "about": "Part of a network of reactions for the thermal atomic layer deposition of NiSi on itself. The slab was cut from the crystal at rev-vdW-DF2's lattice (a = 5.156, b = 3.364, c = 5.600 Å), and is 8.2 Å thick, with its lowest 57% of atoms held and Ni and Si outermost. In rev-vdW-DF2 it had the lowest surface energy, by only 1 to 3%, of 39 endings of 9 low-index faces that aren't polar, each in its smallest cell, at chemical potentials midway between those of the film's equilibria with its two neighbouring solids. In rev-vdW-DF2's tests of this slab with Cl, CO and an adatom, a finer k-mesh than the energies' moved an energy of adsorption by up to 0.01 eV (0.8%), a wider cell (where the site was the same) by 0.009 eV (0.7%), and more held layers by 0.03 eV (2.3%), where the percentages are of those energies' mean size.", "method": "Plane-wave PAW DFT in our DFT code. rev-vdW-DF2 made the structures and vibrations, from starts that learned potentials proposed, and r²SCAN+rVV10, optB88-vdW and RPBE are single points on those structures. optB88-vdW is close kin to rev-vdW-DF2, so their agreement shows little, and RPBE has no dispersion, so it binds large fragments too weakly. A star marks what is adsorbed. Each fragment is alone in its cell on a clean face, where a film that grows is crowded and rough. Energies are electronic, with no zero-point energy unless they say so. The slab is Ni42Si48, with its lowest 51 atoms held, in a cell of 1.16 nm² by 25 Å, with a dipole correction. Its k-mesh is 2×2 shifted for structures and 3×3 shifted for energies, which are extrapolated from a Gaussian smearing of 0.2 eV. Each energy had a search for lower electronic states. rev-vdW-DF2's also tested for a magnet, and the other methods have spin only where it found one. Wavenumbers are with the slab held still, so by the reduced mass the stretch of a bond to one of its atoms is too low, by up to about half where that atom is much the lighter. Reactants and products are each at their lowest found, and apart, from runs that aren't among those timed here. Free molecules and solids were relaxed in rev-vdW-DF2 too, in cells and meshes of their own, and each method has one cutoff for them and the slab. Atoms count as bonded within 1.22 times the sum of their covalent radii plus 0.1 Å, and hollows of different stacking aren't told apart.", "search": "The learned potential PET-MAD began 18 scans and 40 guesses with the bonds half made, and refined the lowest, which it also tried at 24 other places. Another learned potential climbed from 32 copies of the lowest tops. DFT tried 2 of the lowest paths, and a lower one may exist. Moves between sites and conformers are taken to be faster than the step. One calculator jumped between all these structures, which is the likely cause of any warning on its trajectory's energy.", "known_errors": ["Against 15 barriers of small molecules on Ru, Rh, Ir and NiAl, derived from measurements (three are those of functionals that match molecular beams, one of them RPBE), the mean absolute error was 0.41 eV (46% of the mean size) in rev-vdW-DF2, 0.50 (55%) in r²SCAN+rVV10, 0.35 (39%) in optB88-vdW and 0.16 (18%) in RPBE. On average rev-vdW-DF2 put the 7 from the gas 0.56 eV (77%) too low, the 5 splittings on the surface 0.29 eV (31%) too low and the 3 recombinations 0.28 eV (22%) too high. In rev-vdW-DF2, 29 differences between them of over 0.2 eV (0.87 on average) were 58% off, and 86% had the right sign. So rev-vdW-DF2 missed our pass mark (0.2 eV and 25%, with differences under 50% off and 85% right in sign). RPBE met it. Trends between faces are barely tested. No measured case had a halogen, a precursor or a large ligand, or was on Mo or a silicide.", "A random 162 steps were searched again on PET-MAD alone, about three times as hard and from another seed. In rev-vdW-DF2 its top was over 0.1 eV lower (about 14% of a typical barrier) in 24, and that much higher in 11. Only 10 of the lower ones were converged saddles that lead to the products, and those were at most 0.5 eV lower.", "As a test of the program alone, VASP made r²SCAN+rVV10 single points on the same structures for 1099 steps of smaller fragments without spin. Its barriers differed from our DFT code's by a mean 0.004 eV (0.6% of their mean size), and by at most 0.03."], "outcome": "The top is a saddle that was converged on DFT's forces, with a negative curvature along its mode. DFT relaxations from its two sides gave the structures before and after it. Those could stop at 0.05 eV/Å, so either may be a shelf and no true minimum.", "top_above_the_reactants_eV": {"rev-vdW-DF2": 0.81, "r²SCAN+rVV10": 0.89, "optB88-vdW": 0.8, "RPBE": 0.86, "range": "0.09 eV, 11% of their mean size (0.09 eV without RPBE)"}, "top_above_the_free_molecule_eV": {"rev-vdW-DF2": -0.74, "r²SCAN+rVV10": -0.88, "optB88-vdW": -0.75, "RPBE": 0.14, "range": "1.02 eV, 163% of their mean size (0.14 eV without RPBE)", "signs": "differ, but only by RPBE's"}, "reaction_energy_eV": {"rev-vdW-DF2": -0.3, "r²SCAN+rVV10": -0.33, "optB88-vdW": -0.38, "RPBE": -0.35, "range": "0.08 eV, 24% of their mean size (0.08 eV without RPBE)", "signs": "agree"}, "rates": {"about": "By transition-state theory, at kT/h over the highest in free energy of the top and the two sides, with no tunnelling, diffusion or count of equivalent paths. Where two fragments meet, a constant is per site, and is to be multiplied by both coverages. The adsorbate's atoms vibrate harmonically on a rigid slab, with imaginary modes and those under 50 cm⁻¹ raised to that, which understates the entropy of what is loosely bound.", "°C": [200, 300, 400], "forward": {"rev-vdW-DF2_zero_point_change_to_the_top_eV": -0.23, "rev-vdW-DF2_prefactor_over_the_top_at_300_°C_per_s": "4.9e+12", "log10_rate_constant_per_s": {"rev-vdW-DF2": [6.5, 7.6, 8.4], "r²SCAN+rVV10": [5.5, 6.9, 7.8], "optB88-vdW": [6.5, 7.7, 8.5], "RPBE": [5.9, 7.1, 8.0], "range": [1.0, 0.8, 0.7], "range_without_RPBE": [1.0, 0.8, 0.7]}}, "backward": {"rev-vdW-DF2_zero_point_change_to_the_top_eV": -0.05, "rev-vdW-DF2_prefactor_over_the_top_at_300_°C_per_s": "1.3e+12", "log10_rate_constant_per_s": {"rev-vdW-DF2": [0.9, 2.8, 4.2], "r²SCAN+rVV10": [-0.4, 1.8, 3.3], "optB88-vdW": [0.1, 2.2, 3.7], "RPBE": [-0.3, 1.9, 3.4], "range": [1.3, 1.0, 0.9], "range_without_RPBE": [1.3, 1.0, 0.9]}}, "from_the_gas": {"about": "Of an ideal gas that is trapped at every collision, and then either leaves or takes this step, on 15 sites a nm².", "collisions_per_site_and_s_at_10_Pa": [12000.0, 11000.0, 10000.0], "log10_chance_per_collision": {"rev-vdW-DF2": [0.0, 0.0, 0.0], "r²SCAN+rVV10": [0.0, 0.0, 0.0], "optB88-vdW": [0.0, 0.0, 0.0], "RPBE": [-4.7, -4.6, -4.4], "range": [4.7, 4.6, 4.4], "range_without_RPBE": [0.0, 0.0, 0.0]}}}, "in_rev-vdW-DF2": {"apart": {"HN(CH3)2*": "N to 1 Si", "N(CH3)2*": "N to 1 Si", "H*": "H to 1 Si"}, "along_the_path": {"before": {"eV_against_the_top_on_the_structures_mesh": -0.79, "parting_N5–H6_Å": 1.04, "bonded": "N to 1 Si"}, "top": {"eV_against_the_top_on_the_structures_mesh": 0.0, "parting_N5–H6_Å": 1.52, "bonded": "N to 1 Si; H to 1 Si"}, "after": {"eV_against_the_top_on_the_structures_mesh": -0.45, "parting_N5–H6_Å": 2.61, "bonded": "N to 1 Si; H to 1 Si"}}, "at_the_top": {"bonds_to_the_slab_Å": {"N5–Si(s)": [1.83], "H6–Si(s)": [1.71]}, "own_bonds_Å": {"C1–N5": 1.47, "N5–C7": 1.47}, "bader_charge_e": -0.65, "bader_charges_e": {"C1": 0.3, "N5": -1.28, "C7": 0.31}, "work_function_eV": {"clean": 4.92, "with_it": 4.21}, "largest_move_of_a_slab_atom_Å": 0.19, "wavenumbers_cm-1": "1098i 97 109 116 169 205 268 276 417 512 858 905 1019 1069 1077 1128 1154 1212 1379 1407 1415 1424 1433 1444 2903 2915 2967 2975 2989 3019", "structure_Å": "C1 0.00 0.00 2.64; H2 0.90 0.34 3.19; H3 -0.80 -0.19 3.37; H4 0.23 -0.94 2.12; N5 -0.44 1.03 1.69; H6 -1.79 0.58 1.15; C7 -0.75 2.28 2.39; H8 0.16 2.69 2.87; H9 -1.51 2.09 3.16; H10 -1.15 3.02 1.68; Si(s) 0.32 1.05 0.02; Si(s) -2.87 0.16 -0.12"}}, "notes": ["No barrier was sought between the gas and its adsorbed state."], "run_times": ["a search for a fragment's poses with the learned potential PET-MAD (100 atoms): 589 s on 16 vCPUs (AMD EPYC).", "a search for a step's saddles with the learned potential PET-MAD (100 atoms): 1,326 s on 16 vCPUs (AMD EPYC).", "rev-vdW-DF2 search for a saddle and its ends in our DFT code, with the learned potential PET-MAD choosing the steps (100 atoms): 848 s on 16 vCPUs (AMD EPYC).", "rev-vdW-DF2 relaxation of a slab in our DFT code (90 atoms): 40 s on 16 vCPUs (AMD EPYC).", "rev-vdW-DF2 single point on a slab in our DFT code, with a search for lower electronic states, 3 runs (90 to 100 atoms): 27 to 407 s each on 16 vCPUs (AMD EPYC, Intel Xeon).", "r²SCAN+rVV10 single point on a slab in our DFT code, with a search for lower electronic states, 2 runs (90 to 100 atoms): 126 to 135 s each on 16 vCPUs (AMD EPYC).", "optB88-vdW single point on a slab in our DFT code, with a search for lower electronic states, 2 runs (90 to 100 atoms): 44 to 84 s each on 16 vCPUs (AMD EPYC).", "RPBE single point on a slab in our DFT code, with a search for lower electronic states, 2 runs (90 to 100 atoms): 29 to 55 s each on 16 vCPUs (AMD EPYC).", "searches for saddles and their ends with a learned potential, and not DFT (100 atoms): 7 s on one shared H100.", "rev-vdW-DF2 force constants of an adsorbate by finite differences in our DFT code, 2 runs (100 atoms): 657 to 711 s each on 16 vCPUs (AMD EPYC)."]}